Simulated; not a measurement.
{"formula": "Ni7SiAs2P2", "space_group": "I4/mmm", "property": "electric field gradients and quadrupole couplings", "method": {"name": "r²SCAN", "program": "our DFT code", "known_error": "In our tests on 74 crystals, 83 quadrupole couplings of various elements lay typically 10% from the measured ones, and within 25% four times in five, though small ones can be far off."}, "notes": ["The gradients are for atoms at rest. Vzz is the tensor's principal value of largest size. A coupling is the size of eQVzz/h, for the isotope's tabulated quadrupole moment Q (Stone, IAEA, INDC(NDS)-0833, 2021). A site's number counts its element's sites in the structure's order."], "caution": "Some of these results are doubtful; see the notes after them.", "structure": {"cell": {"a": 3.442, "c": 26.825}, "sites": [["Ni", "2a", 0, 0, 0], ["Ni", "4e", 0, 0, 0.1976], ["Ni", "8g", 0, 0.5, 0.0659], ["Si", "2b", 0, 0, 0.5], ["As", "4e", 0, 0, 0.2863], ["P", "4e", 0, 0, 0.1162]], "relaxed_in": "r²SCAN", "starting_structure": "a calculated one from the Alexandria database"}, "values": {"sites": {"Ni1": {"Vzz_1e21_V_per_m2": -4.25, "asymmetry": 0.0, "isotope": "61Ni", "quadrupole_coupling_size_MHz": 16.7, "highest_NQR_line_MHz": 8.33}, "Ni2": {"Vzz_1e21_V_per_m2": -4.23, "asymmetry": 0.0, "isotope": "61Ni", "quadrupole_coupling_size_MHz": 16.6, "highest_NQR_line_MHz": 8.28}, "Ni3": {"Vzz_1e21_V_per_m2": 1.15, "asymmetry": 0.97, "isotope": "61Ni", "quadrupole_coupling_size_MHz": 4.49, "highest_NQR_line_MHz": 2.57}, "Si": {"Vzz_1e21_V_per_m2": 0.39, "asymmetry": 0.0}, "As": {"Vzz_1e21_V_per_m2": -2.72, "asymmetry": 0.0, "Vzz_axis": "along c (towards a neighbouring Ni)", "isotope": "75As", "quadrupole_coupling_size_MHz": 20.4, "highest_NQR_line_MHz": 10.2}, "P": {"Vzz_1e21_V_per_m2": -4.47, "asymmetry": 0.0}}}, "ground_state": {"method": "r²SCAN", "program": "our DFT code", "energy_above_hull_meV_per_atom": 91, "magnetic_order": "none"}, "notes_on_the_results": {"notes": ["By Löwdin's projections, As's p orbital along the axis of Vzz holds 1.17 electrons, and the two across it 1.17 each on average. These counts move charge from anions to cations, so they compare only between sites with like neighbours, and to about 0.03 electron. In our tests an imbalance of under 0.2 electron followed the gradient poorly.", "The gradient at Ni1, Ni2 and Ni3 is less sure than the known error says. In our repeats of gradients over 0.3 × 10²¹ V/m² that passed our other checks, our DFT code's and VASP's sizes differed by over a quarter at 17 of 48 sites of Ni and 12 of 44 of Ir, against 4% of all others.", "At Ni1, Ni2, Ni3, Si and P, a coarser mesh of k-points may change the gradient by up to a quarter, or by 0.04 × 10²¹ V/m² where it is small.", "Where the asymmetry is near 1, Vzz's sign and axis say little."]}, "run_times": {"this_property": ["Our DFT code, r²SCAN single point with electric field gradients (12 atoms, 1,323 k-points): 10 s on 16 vCPUs (AMD EPYC).", "Our DFT code, r²SCAN single point with electric field gradients (12 atoms, 675 k-points): 35 s on 4 vCPUs (Intel Xeon).", "Our DFT code, r²SCAN single point (12 atoms, 675 k-points): 68 s on 4 vCPUs (Intel Xeon).", "Together these used 9.5 vCPU-minutes."]}}